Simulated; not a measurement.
{"formula": "VMnIrGa", "space_group": "I-4m2", "property": "band gap", "method": {"name": "HSE06, without phonons or spin–orbit coupling", "program": "dft", "known_error": "In our tests HSE06 closed several narrow gaps, of up to 0.3 eV, and an optical one of 0.75 eV. A zero can also be false where the real crystal has a lower symmetry."}, "notes": ["The remaining notes are on the crystal's structure and ground state.", "r²SCAN can give a metal moments that are too large, or that the real one lacks, and can choose the wrong order."], "values": {"band_gap_eV": 0.0}, "structure": {"cell": {"a": 3.843, "c": 7.437}, "sites": [["V", "2a", 0, 0, 0], ["Mn", "2c", 0, 0.5, 0.25], ["Ir", "2d", 0, 0.5, 0.75], ["Ga", "2b", 0, 0, 0.5]], "relaxed_in": "r²SCAN", "starting_structure": "a calculated one from the Open Quantum Materials Database"}, "ground_state": {"method": "r²SCAN", "program": "dft", "energy_above_hull_meV_per_atom": 40, "band_gap_eV": 0.0, "band_gap_with_spin_orbit_eV": 0.0, "magnetic_order": "ferrimagnetic"}, "notes_on_the_results": {"notes": ["Neither spin has a gap at the Fermi level in HSE06.", "The remaining notes are on the crystal's structure and ground state.", "The crystal's relaxation began in space group F-43m with 4 atoms in the primitive cell, and didn't keep that symmetry."]}, "run_times": {"this_property": ["HSE06 single point with band energies (4 atoms, 245 k-points, bands at 9 k-points, spin-polarised): 22 s on 16 vCPUs (AMD EPYC).", "HSE06 single point (4 atoms, 245 k-points, spin-polarised): 20 s on 16 vCPUs (AMD EPYC).", "Together these used 11 vCPU-minutes."]}}